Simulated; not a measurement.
{"formula": "Fe2HfSn", "space_group": "Fm-3m", "property": "band gap", "method": {"name": "HSE06, without phonons or spin–orbit coupling", "program": "dft", "known_error": "In our tests HSE06 closed several narrow gaps, of up to 0.3 eV, and an optical one of 0.75 eV. A zero can also be false where the real crystal has a lower symmetry."}, "notes": ["The remaining notes are on the crystal's structure and ground state.", "r²SCAN puts the magnetic metals Cr, Fe and Co too low in energy beside many of their compounds, so one that has been made can seem unstable, most of all where that element is among its competing phases. r²SCAN puts grey tin, the reference for Sn, about 0.1 eV per atom too far below white tin, the metal (against the real difference in Mehl et al., arXiv:2010.07168). So a metal's formation energy can be about 0.1 eV too high for each Sn atom, as our fit to measured intermetallics also finds, with a wide scatter. That changes its energy above the hull only where elemental Sn is a competing phase.", "r²SCAN can give a metal moments that are too large, or that the real one lacks, and can choose the wrong order."], "caution": "The crystal's structure or ground state is in some doubt; see the notes after the results.", "values": {"band_gap_eV": 0.0}, "structure": {"cell": {"a": 6.3}, "sites": [["Fe", "8c", 0.25, 0.25, 0.25], ["Hf", "4a", 0, 0, 0], ["Sn", "4b", 0.5, 0.5, 0.5]], "relaxed_in": "r²SCAN", "starting_structure": "a calculated one from the Open Quantum Materials Database"}, "ground_state": {"method": "r²SCAN", "program": "dft", "energy_above_hull_meV_per_atom": 111, "band_gap_eV": 0.0, "band_gap_with_spin_orbit_eV": 0.0, "magnetic_order": "antiferromagnetic"}, "notes_on_the_results": {"notes": ["The remaining notes are on the crystal's structure and ground state.", "In its magnetic order, a distortion strains the crystal by up to 1.2%, which is averaged out in the structure that is given."]}, "run_times": {"this_property": ["HSE06 single point with band energies (8 atoms, 108 k-points, bands at 8 k-points, spin-polarised): 9.7 min on 16 vCPUs (AMD EPYC).", "HSE06 single point (8 atoms, 108 k-points, spin-polarised): 1.7 min on 16 vCPUs (AMD EPYC).", "Together these used 3.0 vCPU-hours."]}}